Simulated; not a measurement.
{"material": "Fm-3m Fe₃Al(111) on Fddd TiSi₂(001)", "family": "joints between two conductors", "design": {"substrate": "TiSi2", "film": "Fe3Al", "fit": 1}, "method": "One abrupt interface between two stoichiometric slabs in vacuum, at 0 K, with the film strained to the substrate. Indices are on the axes of each space group's standard setting. Each crystal was relaxed beforehand in r²SCAN+rVV10 in VASP. The learned potential PET-MAD ranked its faces and endings, and with D3 chose the arrangement, and but for magnetic metals and some other magnets set the film's thinning and inner displacements and each slab's far face, which DFT holds as they are. r²SCAN+rVV10 in our DFT code (PAW, 480 eV, dipole correction) relaxed up to 6 Å on each side of the interface, and the same atoms of each slab alone, for up to three pairs of endings. The values are those of the pair with the highest work of separation less the cost of its two cuts, which is the potential's less what the bare slabs gain in DFT.", "check_against_measurements": {"summary": "The works were compared with published values for 30 pairs. The 6 pairs of solid elements, whose values rest on estimated surface energies, were 0.27 J/m² off (root mean square), but the 24 of a metal on a carbide, nitride or boride, mostly measured as liquid drops and then raised by 28% (the median by which the solid metals' calculated surface energies exceed their liquids' measured surface tensions), were 1.3 J/m² too high on average, and their differences hardly beat predicting none (1.15 against 1.26 J/m²). The work functions of 41 faces, nearly all of elements, were 0.31 eV off, and 0.11 eV too low on average. Works between other compounds, and the distance, are unchecked. About a fifth of the library was added after this comparison: most of its magnets, ordered alloys and semimetals, every crystal of over 24 atoms, and those with Pr, Nd or a noble gas.", "properties": {"work of separation": {"bar": "missed, with an error in a change of 1.18 J/m², against a bar of 0.45 and 1.44 for predicting no change", "least_change_taken_as_resolved": "1.45 J/m²"}, "contact potential": {"bar": "missed, with an error in a change of 0.41 eV, against a bar of 0.30 and 0.82 for predicting no change", "least_change_taken_as_resolved": "0.45 eV"}}}, "warnings": ["r²SCAN often makes a magnetic metal's moments too large, as it may Fe₃Al's.", "Nothing tests how far the two crystals would react in time, or whether this interface could be grown. Other faces, endings or oxygen contents can give very different values."], "caution": "Some of these results are doubtful; see the notes after them.", "substrate": {"formula": "TiSi2", "space_group": "Fddd", "lattice_lengths_A": [4.777, 8.226, 8.508], "face": "(001)", "cells_in_the_ending": 1, "outer_planes_before_relaxing": "TiSi₂, TiSi₂ at 2.1 Å", "on_the_relaxed_bare_face": "each element's outermost atom lies at a depth of 0.0 Å for Si and 0.0 Å for Ti", "bare_work_function_eV": 3.72}, "film": {"formula": "Fe3Al", "space_group": "Fm-3m", "lattice_lengths_A": [5.755, 5.755, 5.755], "face": "(111)", "cells_in_the_ending": 1, "outer_planes_before_relaxing": "Fe, Fe at 0.8 Å, Fe at 1.7 Å, Al at 2.5 Å", "on_the_relaxed_bare_face": "each element's outermost atom lies at a depth of 0.0 Å for Fe and 2.5 Å for Al", "note": "The lattice lengths are the unstrained crystal's, and the bare levels the strained film's.", "bare_work_function_eV": 3.81}, "fit": "4 cells of Fe₃Al(111) on 3 of TiSi₂(001), with [1-10] along [010], in 58.9 Å² and 118 atoms; the film is strained by +1.7% and +1.1% in the plane and −1.5% along its normal", "values": {"work_of_separation_J_per_m2": 3.9, "shortest_distance_across_A": 2.25, "contact_potential_eV": 0.09}, "standard_errors": {}, "definitions": {"work_of_separation_J_per_m2": "The energy to part the interface into two relaxed slabs, with the film still strained.", "shortest_distance_across_A": "The shortest distance between an atom of the substrate and one of the film.", "contact_potential_eV": "The film's work function less the substrate's, on the bare faces that join."}, "search": ["the learned potential PET-MAD, with D3's dispersion, relaxed 30 placings of 3 pairs of endings, and has a work of separation of 5.35 J/m² for this one", "TiSi₂ ends, before relaxing and in one cell of its face, in TiSi₂, TiSi₂ at 2.1 Å", "Fe₃Al ends, before relaxing and in one cell of its face, in Fe, Fe at 0.8 Å, Fe at 1.7 Å, Al at 2.5 Å", "the potential has no spin, and was given Cr in place of Fe", "in the search, magnetic Fe₃Al kept its bulk's structure throughout"], "other_endings": ["in the same DFT with Fe₃Al ending in Fe, Fe at 0.8 Å, Al at 1.7 Å, Fe at 2.5 Å, which ranks 0.36 J/m² behind: contact potential +0.22 eV and work of separation 3.82 J/m², with a bare work function of 3.94 eV for Fe₃Al and Fe–Si nearest across (its joined cell's furthest atom, of Ti, moved 1.86 Å; less sure, for a rearranged joined cell and the start of a reaction or of mixing)"], "bonding": "shortest distance across 2.25 Å (Fe–Si, the film's atom first); contacts within 1.17 times their covalent radii and 0.7 Å of both atoms' shortest: Fe–Si 37.3 per nm² at 2.25–2.79 Å, Fe–Ti 18.7 per nm² at 2.25–3.26 Å", "magnetism": ["bulk Fe₃Al is ferromagnetic, with 2.6 µB on Fe and 7.3 µB for each formula unit, which came lowest from 10 collinear starts in VASP's r²SCAN before it was relaxed, by 131 meV for each magnetic atom; longer and non-collinear orders weren't tried, and the real crystal's may differ", "in our DFT code's spheres, which differ from VASP's, its magnetic atoms nearest the interface have 1.9 to 2.8 µB on Fe, against 2.7 to 3.2 µB on Fe at the bare face; inside the slab they have 2.6 µB on Fe", "with spins started as in the bulk, the joined cell has 115.4 µB, and its parts 122.8"], "moments_of_the_structures_atoms_bohr_magnetons": [-0.07, -0.0, -0.0, 0.01, -0.0, -0.0, -0.01, 0.0, 0.0, 0.0, -0.0, -0.0, -0.01, 0.0, 0.01, -0.64, -0.02, -0.03, -0.07, -0.0, -0.0, 0.0, -0.0, -0.0, -0.01, -0.0, 0.0, -0.01, 0.0, 0.0, -0.09, 0.0, 0.0, -0.25, -0.03, -0.05, -0.06, -0.0, -0.0, 0.01, -0.0, -0.0, -0.0, 0.0, -0.0, -0.03, 0.0, 0.0, 0.03, 0.0, 0.0, -0.32, -0.05, -0.02, -0.14, 2.69, 2.75, 2.68, -0.1, 2.6, 2.66, 2.6, -0.1, 2.65, 2.63, 2.58, -0.09, 2.35, 2.56, 1.91, -0.14, 2.69, 2.75, 2.67, -0.1, 2.6, 2.67, 2.63, -0.1, 2.67, 2.7, 2.62, -0.09, 2.88, 2.64, 2.12, -0.14, 2.69, 2.75, 2.67, -0.1, 2.6, 2.67, 2.64, -0.11, 2.68, 2.69, 2.72, -0.09, 2.77, 2.85, 2.12, -0.14, 2.69, 2.75, 2.68, -0.1, 2.6, 2.67, 2.6, -0.1, 2.73, 2.63, 2.58, -0.11, 2.37, 2.59, 2.24], "structure": {"cell_A": [[7.114, 4.131, 0.0], [-7.156, 4.131, 0.0], [0.0, 0.0, 38.4]], "symbols": "Ti Si Si Ti Si Si Ti Si Si Ti Si Si Ti Si Si Ti Si Si Ti Si Si Ti Si Si Ti Si Si Ti Si Si Ti Si Si Ti Si Si Ti Si Si Ti Si Si Ti Si Si Ti Si Si Ti Si Si Ti Si Si Al Fe Fe Fe Al Fe Fe Fe Al Fe Fe Fe Al Fe Fe Fe Al Fe Fe Fe Al Fe Fe Fe Al Fe Fe Fe Al Fe Fe Fe Al Fe Fe Fe Al Fe Fe Fe Al Fe Fe Fe Al Fe Fe Fe Al Fe Fe Fe Al Fe Fe Fe Al Fe Fe Fe Al Fe Fe Fe", "substrate_atoms": 54, "positions_from_the_learned_potential_A": [[2.35, 4.13, 6.88], [-0.02, 5.62, 6.9], [2.33, 6.77, 6.9], [-0.02, 4.13, 8.98], [-0.06, 6.88, 9.01], [2.38, 5.51, 9.01], [1.16, 6.2, 11.12], [-3.56, 3.47, 11.11], [-1.24, 4.79, 11.11], [3.49, 6.22, 13.21], [1.16, 4.76, 13.22], [-5.89, 3.47, 13.23], [2.39, 4.13, 15.41], [0.0, 5.44, 15.27], [2.32, 6.87, 15.55], [-5.1, 4.13, 17.99], [-0.02, 6.8, 17.18], [2.43, 5.43, 17.76], [-2.4, 4.13, 6.88], [2.38, 1.49, 6.9], [-2.42, 6.77, 6.9], [-4.78, 4.13, 8.98], [2.33, 2.75, 9.01], [-2.38, 5.51, 9.01], [3.56, 2.07, 11.12], [5.95, 3.47, 11.11], [-6.0, 4.79, 11.11], [-1.19, 6.19, 13.18], [-3.61, 4.79, 13.29], [3.56, 3.46, 13.22], [-2.4, 4.13, 15.53], [-4.74, 5.5, 15.56], [-2.48, 6.77, 15.2], [4.88, 4.12, 17.16], [2.4, 2.83, 17.76], [-1.86, 6.08, 18.56], [7.11, 4.13, 6.88], [-2.38, 1.49, 6.9], [-0.02, 2.64, 6.9], [4.73, 4.13, 8.98], [-2.42, 2.75, 9.01], [0.02, 1.38, 9.01], [-1.2, 2.07, 11.12], [1.19, 3.47, 11.11], [3.52, 4.79, 11.11], [1.2, 2.05, 13.25], [5.86, 4.82, 13.18], [-1.23, 3.49, 13.24], [7.09, 4.13, 15.24], [-2.38, 1.47, 15.21], [-0.02, 2.84, 15.3], [-0.0, 4.13, 17.54], [-1.83, 2.16, 18.56], [0.01, 1.45, 17.19], [4.2, 4.12, 31.52], [-1.73, 2.05, 30.7], [3.0, 6.18, 29.89], [4.2, 4.12, 29.07], [-1.73, 2.05, 28.25], [3.0, 6.18, 27.43], [4.2, 4.12, 26.61], [-1.73, 2.05, 25.8], [3.0, 6.18, 24.98], [4.2, 4.12, 24.16], [-1.73, 2.05, 23.34], [3.0, 6.18, 22.52], [4.2, 4.12, 21.71], [-1.73, 2.05, 20.89], [3.0, 6.18, 20.07], [4.2, 4.12, 19.25], [0.64, 2.05, 31.52], [1.82, 4.12, 30.7], [-0.55, 4.12, 29.89], [0.64, 2.05, 29.07], [1.82, 4.12, 28.25], [-0.55, 4.12, 27.43], [0.64, 2.05, 26.61], [1.82, 4.12, 25.8], [-0.55, 4.12, 24.98], [0.64, 2.05, 24.16], [1.82, 4.12, 23.34], [-0.55, 4.12, 22.52], [0.64, 2.05, 21.71], [1.82, 4.12, 20.89], [-0.55, 4.12, 20.07], [0.64, 2.05, 19.25], [0.62, 6.18, 31.52], [-5.31, 4.12, 30.7], [6.58, 4.12, 29.89], [0.62, 6.18, 29.07], [-5.31, 4.12, 28.25], [6.58, 4.12, 27.43], [0.62, 6.18, 26.61], [-5.31, 4.12, 25.8], [6.58, 4.12, 24.98], [0.62, 6.18, 24.16], [-5.31, 4.12, 23.34], [6.58, 4.12, 22.52], [0.62, 6.18, 21.71], [-5.31, 4.12, 20.89], [6.58, 4.12, 20.07], [0.62, 6.18, 19.25], [-2.93, 4.12, 31.52], [-1.75, 6.18, 30.7], [3.02, 2.05, 29.89], [-2.93, 4.12, 29.07], [-1.75, 6.18, 28.25], [3.02, 2.05, 27.43], [-2.93, 4.12, 26.61], [-1.75, 6.18, 25.8], [3.02, 2.05, 24.98], [-2.93, 4.12, 24.16], [-1.75, 6.18, 23.34], [3.02, 2.05, 22.52], [-2.93, 4.12, 21.71], [-1.75, 6.18, 20.89], [3.02, 2.05, 20.07], [-2.93, 4.12, 19.25]], "relaxed_positions_A": [[2.35, 4.13, 6.88], [-0.02, 5.62, 6.9], [2.33, 6.77, 6.9], [-0.02, 4.13, 8.98], [-0.06, 6.88, 9.01], [2.38, 5.51, 9.01], [1.16, 6.2, 11.12], [-3.56, 3.47, 11.11], [-1.24, 4.79, 11.11], [3.49, 6.21, 13.22], [1.15, 4.79, 13.25], [-5.89, 3.47, 13.24], [2.38, 4.15, 15.45], [-0.01, 5.47, 15.34], [2.33, 6.86, 15.57], [-5.07, 4.15, 17.89], [-0.1, 6.85, 17.25], [2.43, 5.45, 17.77], [-2.4, 4.13, 6.88], [2.38, 1.49, 6.9], [-2.42, 6.77, 6.9], [-4.78, 4.13, 8.98], [2.33, 2.75, 9.01], [-2.38, 5.51, 9.01], [3.56, 2.07, 11.12], [5.95, 3.47, 11.11], [-6.0, 4.79, 11.11], [-1.21, 6.18, 13.19], [-3.63, 4.79, 13.32], [3.57, 3.46, 13.24], [-2.42, 4.16, 15.59], [-4.75, 5.55, 15.59], [-2.47, 6.8, 15.24], [4.82, 4.12, 17.23], [2.38, 2.86, 17.79], [-1.85, 6.13, 18.65], [7.11, 4.13, 6.88], [-2.38, 1.49, 6.9], [-0.02, 2.64, 6.9], [4.73, 4.13, 8.98], [-2.42, 2.75, 9.01], [0.02, 1.38, 9.01], [-1.2, 2.07, 11.12], [1.19, 3.47, 11.11], [3.52, 4.79, 11.11], [1.18, 2.06, 13.27], [5.87, 4.82, 13.2], [-1.24, 3.47, 13.27], [7.11, 4.15, 15.28], [-2.35, 1.47, 15.26], [-0.04, 2.83, 15.37], [-0.01, 4.15, 17.59], [-1.83, 2.14, 18.64], [-0.06, 1.43, 17.27], [4.28, 4.09, 31.52], [-1.65, 2.02, 30.7], [3.09, 6.15, 29.88], [4.28, 4.09, 29.06], [-1.65, 2.02, 28.25], [3.09, 6.15, 27.43], [4.28, 4.09, 26.61], [-1.65, 2.02, 25.79], [3.09, 6.15, 24.97], [4.26, 4.09, 24.16], [-1.71, 2.02, 23.34], [3.01, 6.2, 22.49], [4.12, 4.13, 21.73], [-1.71, 2.04, 20.93], [3.07, 6.29, 20.01], [4.08, 4.13, 19.35], [0.73, 2.02, 31.52], [1.91, 4.09, 30.7], [-0.47, 4.09, 29.88], [0.73, 2.02, 29.06], [1.91, 4.09, 28.25], [-0.47, 4.09, 27.43], [0.73, 2.02, 26.61], [1.91, 4.09, 25.79], [-0.47, 4.09, 24.97], [0.71, 2.03, 24.14], [1.85, 4.11, 23.29], [-0.6, 4.12, 22.54], [0.68, 2.1, 21.68], [1.78, 4.12, 20.31], [-0.66, 4.14, 20.13], [0.67, 2.15, 19.27], [0.71, 6.15, 31.52], [-5.23, 4.09, 30.7], [6.66, 4.09, 29.88], [0.71, 6.15, 29.06], [-5.23, 4.09, 28.25], [6.66, 4.09, 27.43], [0.71, 6.15, 26.61], [-5.23, 4.09, 25.79], [6.66, 4.09, 24.97], [0.69, 6.16, 24.13], [-5.28, 4.11, 23.28], [6.58, 4.11, 22.45], [0.66, 6.14, 21.66], [-5.38, 4.12, 20.64], [6.52, 4.13, 19.94], [0.68, 6.14, 19.23], [-2.85, 4.09, 31.52], [-1.67, 6.15, 30.7], [3.11, 2.02, 29.88], [-2.85, 4.09, 29.06], [-1.67, 6.15, 28.25], [3.11, 2.02, 27.43], [-2.85, 4.09, 26.61], [-1.67, 6.15, 25.79], [3.11, 2.02, 24.97], [-2.87, 4.09, 24.12], [-1.73, 6.18, 23.34], [3.03, 2.03, 22.48], [-2.99, 4.12, 21.59], [-1.73, 6.23, 20.94], [3.09, 1.97, 20.0], [-2.9, 4.13, 19.06]], "largest_force_eV_per_A": 0.064}, "notes_on_the_results": {"warnings": ["The joined cell has rearranged, moving an atom of Si in TiSi₂ by 1.4 Å, and another search could end elsewhere.", "The crystals have begun to react or mix, and the values include that. These atoms have lost at least half of their shortest bonds to their own crystal, and are bonded to the other: 2 Si of TiSi₂ (from Si to Fe)."]}, "run_times": ["structure search with the learned potential PET-MAD and D3 (118 atoms): 144 s on 16 vCPUs (AMD EPYC).", "r²SCAN+rVV10 relaxation of a slab in our DFT code, 5 runs (54 to 118 atoms): 23 to 1,759 s each on 16 vCPUs (AMD EPYC, Intel Xeon).", "r²SCAN+rVV10 single point of a slab in our DFT code, 4 runs (64 to 118 atoms): 164 to 1,320 s each on 60 vCPUs (Intel Xeon).", "r²SCAN+rVV10 single point of a slab in our DFT code (54 atoms): 23 s on 16 vCPUs (AMD EPYC)."]}